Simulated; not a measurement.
{"formula": "Na2RaU2O7", "space_group": "I4/mmm", "property": "magnetic ordering temperature, exchange couplings and magnons", "method": {"name": "r²SCAN+U (U = 1 eV on uranium) fit to collinear orders' energies, with a classical Monte Carlo", "program": "The DFT code and UppASD 6.0.2", "known_error": "Our tests had too few crystals with such spins to give its error."}, "notes": ["The couplings are from the energies of collinear orders, with the relaxed crystal held. 13 runs were made, in cells of up to 24 atoms. The k-meshes have 24 to 64 points.", "The Curie–Weiss temperature is much rougher than an ordering temperature, and can have the wrong sign where couplings compete.", "With the same couplings, quantum spins S would have mean-field and Curie–Weiss temperatures (S + 1)/S times as large as these classical ones.", "With a U the couplings and magnons may still be too strong. Classical spins order too low, which can hide that in the temperature.", "The remaining notes are on the crystal's structure and ground state.", "Nearly all the compounds of Ra from which the hull is built are copies of like elements' compounds, so a missing competing phase is likelier than usual.", "The ground state's moments on uranium are the spins alone, without the orbital moments that spin–orbit coupling brings. The real moments on uranium, and their order, may be quite different, or they may vanish.", "In our tests on UO₂, CeO₂ and CeF₃, the gap in r²SCAN+U was about 1 to 3 eV too narrow (against the measured gaps in Chen and Kaltsoyannis, J. Phys. Chem. C 126, 11426, 2022; Lukens et al., Chemical Science, 2023; and Itoh et al., Journal of Luminescence, 2009).", "With spin–orbit coupling a gap in r²SCAN+U is usually too narrow, so it needn't be nearer the real one than the gap without.", "r²SCAN+U can choose the wrong magnetic order, or give one to a crystal that really has none."], "caution": "Some of these results are doubtful; see the notes after them.", "values": {"neel_temperature_K": null}, "structure": {"cell": {"a": 4.394, "c": 19.942}, "sites": [["Na", "4d", 0, 0.5, 0.25], ["Ra", "2a", 0, 0, 0], ["U", "4e", 0, 0, 0.389], ["O", "2b", 0, 0, 0.5], ["O", "4e", 0, 0, 0.2886], ["O", "8g", 0, 0.5, 0.1023]], "relaxed_in": "r²SCAN+U (U = 1 eV on uranium)", "starting_structure": "a guess, made by putting other elements into another crystal's structure, with its cell estimated from like compounds, by learned potentials and a fit to DFT's volumes"}, "ground_state": {"method": "r²SCAN+U", "program": "dft", "energy_above_hull_meV_per_atom": 3, "magnetic_order": "antiferromagnetic"}, "notes_on_the_results": {"notes": ["Because of the f moments of U, none of the figures below is given as a value.", "They are fitted to E = −Σ J e·e over pairs of unit vectors, so a positive J favours parallel spins. There are 6 couplings, out to 7.6 Å, which take in those of longer bonds. The fit misses the energies by 0.00 meV per spin, where those energies span 9.7 meV per spin. The spins are U 1.0 μB, by the orders' net moments. Spin–orbit coupling is left out, and the functional describes the f moments of U badly, so what follows may be far from the truth.", "The chief couplings in meV, each with the first atom's number of such neighbours and how their spins lie: U–U −1.53 (4 at 4.39 Å, opposed), −3.49 (1 at 4.43 Å, opposed), 0.00 (4 at 6.21 Å, parallel), −0.01 (4 at 6.24 Å, parallel), +0.03 (4 at 6.36 Å, half opposed), −0.01 (4 at 7.63 Å, opposed).", "All of one atom's couplings add up to: U +9.58 meV. In such a sum each counts as positive where it favours this order. In the model, parallel spins lie 9.6 meV per spin above this order, with the structure held.", "In the model this order is stable against every small turn, so no spiral, canting or other order lies lower.", "In a classical Monte Carlo (UppASD) it orders at 17 K, against 37 K in mean field. In one direction its order has next to no stiffness, since its layers or chains are hardly coupled or since couplings cancel, and a lone layer or chain of such spins never quite orders. So the Monte Carlo's figure is only an estimate: the temperature at which the order spreads across the finite sample that was simulated, or across one of its layers. Whether and where the real crystal orders would depend on its anisotropy and on quantum fluctuations, which are left out. The Curie–Weiss temperature is −37 K for these classical spins.", "Magnons, by UppASD's linear spin-wave theory without anisotropy: their band is 19 meV wide, and long waves travel at 7.3 km/s in the fastest direction. The long waves' speed in the slowest direction couldn't be settled."]}, "run_times": {"this_property": ["r²SCAN+U single point, 9 runs (spin-polarised): from 53 s (12 atoms, 64 k-points) to 3.5 min (24 atoms, 24 k-points) on 4 vCPUs (Intel Xeon), summing to 15 min.", "r²SCAN+U single point, 4 runs (24 atoms, 36 k-points, spin-polarised): 30 to 78 s each on 16 vCPUs (Intel Xeon), summing to 3.2 min.", "UppASD, classical Heisenberg Monte Carlo temperature scan with the model's ground state and spin waves (4 spins and 42 couplings per cell, supercells of some thousands of spins): 30 s on 16 vCPUs (Intel Xeon).", "Together these used 2.0 vCPU-hours."]}}